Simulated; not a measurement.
{"material": "amorphous SiO₂/largely crystalline HfO₂ with an oxide layer of 50% In and 50% Nb, at 10.9×10¹⁴ cations/cm²", "family": "thinner and thicker dipole layers between amorphous silica and largely crystalline hafnia", "design": {"dopant": "Nb", "codopant": "In", "share": 50, "cations": 12}, "added_cations_1e14_per_cm2": {"In": 5.44, "Nb": 5.44}, "method": "Learned potentials made this structure. NEP89 quenched the two films, and PET-MAD relaxed them, and then, with every mass set to 25 u, melted the middle of the stack at 5000 K, held it at 3200 K for 4.5 ps, cooled it to 1400 K in 9 ps and then to 100 K, and relaxed it. r²SCAN at 500 eV (PAW, Γ point, dipole correction) then relaxed it for up to 12 steps, towards 0.12 eV/Å. Atoms tagged 0 stayed where the potentials put them, and those tagged 2 moved as one body. The undoped stacks' and crystalline oxides' values were calculated beforehand in the DFT code, with the same PAW files. A threshold shift is the vacuum step of a blank, which is the same stack with a layer of HfO₂, less this stack's. The blank's layer has as many cations as this one. What HSE06 adds to the blank is taken from a blank with eight. No cell was tested for whether bonds still join the silica to the hafnia.", "check_against_measurements": "At this dose the method failed its check. With La, Al and Y, mean shifts from the blank were 0.37 V off, where predicting no shift gives 0.29, though the three came out in the measured order. From the stack with no layer, which wasn't the check's zero, they were 0.20 V off. The measured values were interpolated or scaled from other doses, and the other elements and quantities are unchecked at this one. No measured shift was compared for In. No measured shift was compared for Nb.", "limits": "There is no silicon channel, gate metal or fixed charge, and the layer was put at the interface by hand. The potentials have no explicit long-range electrostatics. PET-MAD's energies favour large dipoles more than r²SCAN's do, so it probably exaggerates differences between layers. The slab's free faces can set its gap. The melt's height is fixed by an assumed volume for each oxide, which the added thickness mostly repeats.", "note": "This is one small glass. Its step scatters from glass to glass by 0.6 to 1.2 V, depending on the layer, so only the mean of many is a prediction. A state's shares are as the DFT code divides it among the atoms, and another division would give other shares.", "zero_of_the_shifts": "The blank only adds HfO₂ to HfO₂, which should shift nothing, yet its vacuum step lies 0.41 ± 0.05 V from that of the stack with no layer, for an unknown cause. So the zero of these shifts is unsure by about that much, and those from the blank were mostly more negative than the measured ones. This layer's mean shift is negative from the blank and positive from the stack with no layer, so the calculation doesn't show which way it moves a threshold.", "threshold_shift_of_all_cells_V": {"mean": -0.185, "standard_error": 0.071, "cells": 127, "mean_from_the_stack_with_no_layer": 0.226}, "r2SCAN": {"vacuum_step_hafnia_less_silica_eV": -1.839, "slab_gap_eV": 3.452, "highest_filled_state_shares": {"Si": 0.01, "O": 0.95, "Hf": 0.04, "In": 0.0, "Nb": 0.0}, "lowest_empty_state_shares": {"Si": 0.0, "O": 0.3, "Hf": 0.05, "In": 0.01, "Nb": 0.63}, "threshold_shift_V": -0.004, "largest_force_left_eV_per_angstrom": 0.118, "dopants": {"In": {"effective_coordination_number": 5.42, "oxygen_bond_angstrom": 2.165, "share_of_its_oxygens_on_Si": 0.37, "share_of_its_oxygens_on_Hf": 0.5}, "Nb": {"effective_coordination_number": 4.47, "oxygen_bond_angstrom": 1.902, "share_of_its_oxygens_on_Si": 0.34, "share_of_its_oxygens_on_Hf": 0.45}}, "Si_O_Si_bridges": 38, "oxygens_on_one_Si": 20, "O_O_bonds": 0}, "structure_from_the_learned_potentials": {"cell_angstrom": [10.5, 10.5, 31.0], "elements": "Si O O O O Si O Si O O O O O O O O Si O O O O Si Si O Si Si Si Si O O O O O O O O O Si O O O Si Si O O O Si O Si Si Si Si O O Si O O O O O O O Si Si O O Si Si O Si O O Hf O O O Hf O O Hf O Hf Hf Hf O O O Hf Hf Hf O O O O O O O O O O O Hf O Hf Hf O O O Hf Hf O Hf O Hf O O O O O Hf Hf O O O O O Hf O O O O Hf Hf O Hf O O O O O O O Hf Hf O O O In Nb O O O O O O O In O O O In O In O O O O O In Nb O O O O Nb Nb Nb Nb O In", "tags": "111110011001101000000000011101110111111111001001100110110110101100000001212111111121211212121212122122221121111111212222212221112212211122221222111111111111111111111111111111111111", "positions_angstrom": [[1.134, 10.47, 11.882], [3.163, 9.337, 18.508], [2.939, 7.643, 14.354], [3.236, 7.828, 10.893], [4.0, 10.349, 10.534], [8.188, 0.898, 6.927], [1.486, 5.811, 5.278], [3.711, 9.17, 11.642], [5.887, 3.938, 11.556], [5.612, 6.841, 7.275], [10.018, 4.666, 8.538], [8.248, 3.567, 10.233], [9.921, 5.871, 13.967], [2.063, 1.444, 7.898], [9.018, 1.564, 11.684], [3.98, 1.221, 5.95], [5.26, 0.381, 6.52], [0.76, 6.857, 7.594], [5.217, 0.581, 8.121], [10.128, 4.132, 6.031], [8.543, 2.496, 7.254], [6.962, 6.324, 8.073], [1.515, 7.2, 6.188], [6.756, 0.891, 6.115], [4.861, 9.972, 9.229], [2.429, 6.431, 11.072], [9.499, 2.522, 10.483], [2.925, 3.199, 16.75], [9.312, 0.175, 5.953], [8.569, 7.836, 12.908], [0.24, 10.251, 18.238], [1.325, 6.792, 12.238], [3.102, 7.544, 6.401], [8.652, 9.15, 10.575], [5.044, 8.977, 12.535], [0.339, 3.352, 10.989], [6.252, 9.421, 9.825], [5.661, 1.699, 16.168], [1.337, 0.043, 10.278], [10.186, 1.659, 9.236], [6.726, 5.59, 9.564], [2.454, 7.917, 18.872], [1.259, 4.335, 5.992], [4.125, 8.691, 8.536], [1.568, 5.915, 9.812], [7.865, 5.227, 7.208], [2.407, 1.551, 6.268], [7.697, 10.25, 13.0], [8.383, 6.322, 13.489], [0.943, 5.465, 8.415], [9.067, 4.085, 7.287], [7.729, 9.162, 9.248], [7.568, 6.228, 14.887], [0.387, 9.993, 7.817], [8.755, 9.272, 12.188], [10.329, 9.701, 12.419], [1.448, 0.438, 5.572], [1.745, 0.352, 16.263], [10.155, 3.164, 13.526], [7.754, 7.709, 8.506], [7.876, 5.448, 12.171], [8.077, 10.421, 8.272], [7.185, 4.666, 10.866], [0.882, 3.044, 12.46], [0.643, 8.482, 5.635], [5.111, 9.277, 6.196], [0.287, 9.986, 6.194], [4.492, 8.036, 7.079], [2.027, 2.975, 5.534], [0.948, 0.635, 8.819], [1.867, 4.512, 7.495], [1.326, 1.425, 12.653], [8.514, 9.64, 24.183], [6.678, 8.402, 18.646], [4.634, 9.633, 25.669], [3.441, 2.816, 22.033], [2.155, 0.609, 18.53], [7.406, 4.23, 20.79], [2.371, 2.505, 18.069], [10.444, 7.72, 21.606], [8.506, 2.875, 18.657], [7.799, 6.548, 19.955], [0.68, 0.879, 25.28], [8.841, 9.603, 18.898], [7.399, 0.891, 23.9], [8.713, 6.274, 22.074], [1.61, 5.03, 19.291], [5.931, 0.886, 25.294], [5.429, 4.312, 21.599], [3.272, 6.124, 24.189], [0.327, 9.599, 22.0], [1.825, 9.626, 25.708], [0.252, 8.518, 15.077], [4.634, 6.128, 25.671], [3.564, 5.892, 22.086], [1.826, 6.124, 25.708], [5.413, 9.68, 20.724], [7.079, 6.14, 25.722], [1.829, 2.625, 25.707], [7.129, 5.461, 18.135], [4.684, 4.384, 23.706], [0.682, 7.877, 25.285], [4.68, 0.881, 23.708], [0.681, 4.377, 25.283], [0.064, 4.274, 15.16], [3.374, 9.613, 22.126], [4.637, 2.636, 25.663], [9.525, 5.476, 19.804], [0.221, 1.046, 21.649], [7.685, 2.136, 20.426], [7.177, 0.46, 19.178], [4.043, 0.89, 21.357], [1.746, 3.099, 15.605], [9.666, 4.476, 21.594], [9.927, 0.891, 23.696], [0.748, 3.176, 21.381], [9.931, 7.885, 23.701], [4.684, 7.876, 23.711], [9.884, 9.64, 25.654], [5.93, 4.386, 25.296], [8.517, 6.14, 24.189], [9.868, 4.901, 17.021], [7.402, 7.888, 23.903], [7.08, 2.638, 25.716], [7.076, 9.638, 25.713], [3.556, 4.65, 17.021], [2.289, 4.539, 21.056], [3.685, 7.156, 19.617], [2.153, 0.876, 23.892], [9.885, 6.134, 25.662], [6.01, 6.365, 20.948], [8.515, 2.641, 24.185], [3.27, 9.627, 24.19], [8.778, 8.305, 20.542], [0.293, 6.162, 18.325], [9.023, 7.433, 18.159], [9.928, 4.388, 23.7], [2.157, 7.875, 23.899], [7.402, 4.393, 23.905], [2.153, 4.376, 23.894], [8.857, 2.541, 22.063], [9.887, 2.636, 25.656], [5.933, 7.884, 25.298], [3.27, 2.628, 24.185], [4.565, 4.889, 14.114], [3.541, 5.325, 11.368], [6.449, 8.746, 15.216], [2.723, 1.271, 14.498], [10.434, 10.068, 16.132], [5.154, 6.867, 16.913], [8.69, 9.684, 16.878], [4.012, 2.201, 13.077], [8.684, 3.292, 15.554], [6.392, 2.955, 16.907], [1.932, 0.87, 20.532], [9.857, 0.782, 14.953], [8.472, 1.731, 13.724], [9.294, 0.695, 20.342], [4.101, 2.256, 16.004], [1.537, 5.734, 15.274], [3.804, 6.185, 15.547], [4.286, 4.308, 20.015], [4.496, 7.829, 21.514], [1.892, 7.197, 17.537], [5.564, 0.373, 17.093], [5.882, 2.183, 21.308], [2.087, 3.936, 12.948], [0.812, 5.821, 21.815], [4.75, 5.649, 18.522], [8.02, 3.905, 17.254], [4.217, 0.936, 19.34], [6.5, 1.326, 14.78], [1.085, 7.835, 19.818], [2.425, 9.704, 12.519], [5.558, 10.003, 18.842], [4.206, 3.976, 12.595], [1.202, 7.178, 14.085], [5.851, 9.9, 14.025], [4.24, 10.375, 14.693], [7.244, 7.401, 16.648]]}, "structure_after_r2SCAN": {"cell_angstrom": [10.5, 10.5, 31.0], "elements": "Si O O O O Si O Si O O O O O O O O Si O O O O Si Si O Si Si Si Si O O O O O O O O O Si O O O Si Si O O O Si O Si Si Si Si O O Si O O O O O O O Si Si O O Si Si O Si O O Hf O O O Hf O O Hf O Hf Hf Hf O O O Hf Hf Hf O O O O O O O O O O O Hf O Hf Hf O O O Hf Hf O Hf O Hf O O O O O Hf Hf O O O O O Hf O O O O Hf Hf O Hf O O O O O O O Hf Hf O O O In Nb O O O O O O O In O O O In O In O O O O O In Nb O O O O Nb Nb Nb Nb O In", "tags": "111110011001101000000000011101110111111111001001100110110110101100000001212111111121211212121212122122221121111111212222212221112212211122221222111111111111111111111111111111111111", "positions_angstrom": [[1.299, 10.398, 11.803], [3.67, 9.067, 18.28], [3.106, 7.449, 14.19], [3.376, 7.779, 10.848], [4.058, 10.33, 10.568], [8.188, 0.898, 6.927], [1.486, 5.811, 5.278], [3.857, 9.092, 11.631], [5.996, 3.912, 11.528], [5.612, 6.841, 7.275], [10.018, 4.666, 8.538], [8.279, 3.494, 10.116], [10.174, 5.67, 13.818], [2.063, 1.444, 7.898], [9.052, 1.514, 11.61], [3.98, 1.221, 5.95], [5.26, 0.381, 6.52], [0.76, 6.857, 7.594], [5.217, 0.581, 8.121], [10.128, 4.132, 6.031], [8.543, 2.496, 7.254], [6.962, 6.324, 8.073], [1.515, 7.2, 6.188], [6.756, 0.891, 6.115], [4.861, 9.972, 9.229], [2.547, 6.394, 10.995], [9.53, 2.484, 10.432], [3.256, 2.992, 16.63], [9.312, 0.175, 5.953], [8.862, 7.673, 12.794], [0.665, 9.983, 18.05], [1.419, 6.782, 12.112], [3.102, 7.544, 6.401], [8.729, 9.083, 10.512], [5.226, 8.852, 12.446], [0.399, 3.307, 10.887], [6.267, 9.42, 9.811], [5.98, 1.525, 16.053], [1.438, -0.026, 10.204], [10.192, 1.617, 9.198], [6.755, 5.567, 9.546], [2.974, 7.642, 18.641], [1.259, 4.335, 5.992], [4.125, 8.691, 8.536], [1.655, 5.887, 9.765], [7.865, 5.227, 7.208], [2.407, 1.551, 6.268], [7.923, 10.082, 12.948], [8.649, 6.151, 13.34], [0.943, 5.465, 8.415], [9.067, 4.085, 7.287], [7.742, 9.158, 9.233], [7.838, 6.017, 14.724], [0.387, 9.993, 7.817], [8.954, 9.13, 12.105], [10.495, 9.63, 12.316], [1.448, 0.438, 5.572], [2.107, 0.146, 16.098], [10.31, 3.014, 13.392], [7.754, 7.709, 8.506], [8.089, 5.334, 12.034], [8.077, 10.421, 8.272], [7.27, 4.608, 10.79], [1.022, 2.964, 12.318], [0.643, 8.482, 5.635], [5.111, 9.277, 6.196], [0.287, 9.986, 6.194], [4.492, 8.036, 7.079], [2.027, 2.975, 5.534], [0.948, 0.635, 8.819], [1.867, 4.512, 7.495], [1.509, 1.374, 12.476], [9.047, 9.311, 23.907], [7.15, 8.121, 18.431], [5.166, 9.304, 25.393], [3.938, 2.509, 21.767], [2.599, 0.324, 18.286], [7.899, 3.921, 20.524], [2.732, 2.25, 17.942], [10.942, 7.405, 21.326], [9.005, 2.554, 18.433], [8.278, 6.271, 19.733], [1.212, 0.55, 25.004], [9.273, 9.325, 18.702], [7.932, 0.562, 23.624], [9.218, 5.95, 21.815], [2.06, 4.791, 19.011], [6.464, 0.557, 25.018], [5.908, 3.984, 21.342], [3.804, 5.796, 23.913], [0.819, 9.282, 21.717], [2.357, 9.298, 25.431], [0.464, 8.38, 14.932], [5.166, 5.799, 25.395], [4.085, 5.546, 21.817], [2.359, 5.795, 25.432], [5.891, 9.41, 20.48], [7.612, 5.811, 25.445], [2.362, 2.296, 25.431], [7.542, 5.245, 17.93], [5.216, 4.055, 23.43], [1.215, 7.548, 25.008], [5.213, 0.552, 23.432], [1.214, 4.048, 25.007], [0.387, 4.064, 14.997], [3.868, 9.276, 21.856], [5.17, 2.307, 25.386], [10.021, 5.237, 19.54], [0.702, 0.731, 21.387], [8.157, 1.824, 20.177], [7.61, 0.182, 18.953], [4.512, 0.583, 21.096], [2.058, 2.908, 15.499], [10.17, 4.164, 21.3], [10.459, 0.562, 23.42], [1.246, 2.869, 21.062], [10.464, 7.556, 23.424], [5.217, 7.547, 23.435], [10.417, 9.311, 25.378], [6.463, 4.058, 25.02], [9.05, 5.811, 23.913], [10.216, 4.617, 16.864], [7.935, 7.559, 23.627], [7.612, 2.309, 25.44], [7.609, 9.309, 25.437], [3.89, 4.436, 16.878], [2.778, 4.234, 20.748], [4.171, 6.86, 19.395], [2.686, 0.548, 23.616], [10.418, 5.806, 25.386], [6.499, 6.052, 20.709], [9.048, 2.312, 23.909], [3.802, 9.298, 23.914], [9.245, 8.012, 20.339], [0.76, 5.924, 18.033], [9.52, 7.213, 17.906], [10.461, 4.059, 23.424], [2.69, 7.546, 23.623], [7.934, 4.064, 23.629], [2.686, 4.047, 23.618], [9.368, 2.239, 21.797], [10.42, 2.307, 25.38], [6.465, 7.555, 25.022], [3.802, 2.299, 23.909], [4.661, 4.825, 14.061], [3.627, 5.261, 11.296], [6.73, 8.532, 15.069], [2.994, 1.104, 14.348], [10.756, 9.945, 15.972], [5.497, 6.659, 16.748], [9.038, 9.562, 16.716], [4.148, 2.149, 12.968], [8.936, 3.099, 15.392], [6.724, 2.728, 16.859], [2.413, 0.535, 20.297], [10.195, 0.69, 14.812], [8.682, 1.589, 13.653], [9.732, 0.372, 20.137], [4.427, 2.053, 15.9], [1.701, 5.605, 15.252], [3.917, 6.124, 15.56], [4.767, 3.985, 19.75], [5.009, 7.517, 21.251], [2.457, 6.95, 17.27], [5.964, 0.139, 16.894], [6.362, 1.886, 21.066], [2.161, 3.903, 12.892], [1.323, 5.51, 21.535], [5.241, 5.336, 18.287], [8.405, 3.642, 17.112], [4.683, 0.677, 19.098], [6.75, 1.192, 14.633], [1.572, 7.556, 19.523], [2.572, 9.643, 12.512], [5.993, 9.719, 18.597], [4.323, 3.947, 12.542], [1.36, 7.015, 13.969], [6.112, 9.72, 13.926], [4.515, 10.231, 14.605], [7.561, 7.156, 16.451]]}, "run_times": ["melt and quench of 2 cells with the learned potential PET-MAD, 64 runs (180 atoms): 2,372 to 5,645 s each on 4 vCPUs (AMD EPYC, Intel Xeon).", "r²SCAN relaxation, 128 runs (180 atoms): 135 to 1,018 s each on 16 vCPUs (AMD EPYC, Intel Xeon).", "HSE06 single point, 4 runs (180 atoms): 771 to 895 s each on 16 vCPUs (AMD EPYC)."]}